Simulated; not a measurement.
{"formula": "Ag2MgSiSe3S", "space_group": "Cm", "property": "dielectric response", "method": {"name": "r²SCAN perturbation theory, at 0 K", "program": "dft"}, "notes": ["In our tests on crystals that have gaps under 1.5 eV and no Pb or Bi, the electronic permittivity was up to 40% off.", "The indices and the reflectance, at normal incidence, hold well below the gap and above the vibrations, and the polarisability is by Clausius and Mossotti's relation. A single permittivity is a mean over directions, and the single index and the reflectance follow from the mean electronic permittivity. The principal indices are listed lowest first, and the birefringence is their spread.", "Tensors have x along a and y in the plane of a and b, and a Born tensor is that of the atom at its site's listed position, with a row for each direction of the field. An element's sites are numbered in the structure's order.", "The listed frequencies are harmonic, at Γ and transverse, with each degenerate set given once. Stability away from Γ wasn't calculated.", "The static permittivity is for a cell that keeps its shape, so it leaves out any part from a piezoelectric strain.", "The remaining notes are on the crystal's structure and ground state.", "r²SCAN puts Cu's and Ag's filled d levels too high, so such a compound's gap is typically 0.6 to 1.1 eV too narrow, and can close."], "caution": "Some of these results are doubtful; see the notes after them.", "values": {"static_permittivity": 8.46, "electronic_permittivity": 5.98, "ionic_permittivity": 2.48, "refractive_index": 2.45, "principal_refractive_indices": [2.384, 2.412, 2.54], "birefringence": 0.157, "reflectance_below_the_gap": 0.176, "electronic_polarisability_Å3_per_formula_unit": 28.9, "static_permittivity_tensor": [[8.47, 0, 0.13], [0, 8.58, 0], [0.13, 0, 8.34]], "electronic_permittivity_tensor": [[5.69, 0, 0.08], [0, 5.82, 0], [0.08, 0, 6.44]], "born_charges_e": [{"site": "Ag", "mean": 1.11, "tensor": [[1.07, 0.01, 0], [-0.01, 1.05, 0.01], [0.03, 0.08, 1.22]]}, {"site": "Mg", "mean": 2.11, "tensor": [[2.42, 0, -0.04], [0, 2.44, 0], [0.02, 0, 1.47]]}, {"site": "Si", "mean": 2.78, "tensor": [[2.61, 0, 0.06], [0, 2.68, 0], [-0.07, 0, 3.06]]}, {"site": "Se1", "mean": -1.73, "tensor": [[-2.29, 0, -0.46], [0, -1.19, 0], [-0.63, 0, -1.72]]}, {"site": "Se2", "mean": -1.72, "tensor": [[-1.13, -0.09, -0.03], [0, -2.35, -0.45], [-0.03, -0.59, -1.69]]}, {"site": "S", "mean": -1.94, "tensor": [[-2.62, 0, 0.5], [0, -1.33, 0], [0.68, 0, -1.86]]}], "infrared_active_frequencies_cm-1": [40, 44, 47, 60, 62, 119, 131, 141, 143, 157, 173, 175, 209, 241, 255, 260, 262, 307, 391, 405, 469], "permittivity_that_each_adds": [0.01, 0.03, 0.02, 0.06, 0.02, 0.08, 0.23, 0.18, 0.25, 0.01, 0.03, 0.04, 0.04, 0.1, 0.24, 0.37, 0.02, 0.12, 0.17, 0.24, 0.22], "other_optical_frequencies_cm-1": [], "highest_polar_longitudinal_frequency_cm-1": 496}, "structure": {"cell": {"a": 7.998, "b": 8.095, "c": 7.183, "beta": 123.52}, "sites": [["Ag", "4b", 0, 0.2327, 0], ["Mg", "2a", 0.4898, 0, 0.482], ["Si", "2a", 1.0006, 0, 0.4858], ["Se", "2a", 0.6573, 0, 0.2548], ["Se", "4b", 0.1082, 0.2273, 0.7121], ["S", "2a", 0.1167, 0, 0.2787]], "relaxed_in": "r²SCAN", "starting_structure": "a calculated one from the Open Quantum Materials Database"}, "ground_state": {"method": "r²SCAN", "program": "dft", "energy_above_hull_meV_per_atom": 53, "magnetic_order": "none"}, "notes_on_the_results": {"notes": ["The k-mesh may be coarse for the vibrations. It wasn't refined further, since a small error in their forces would change the static permittivity by under 4%.", "The least direct gap is only 1.44 eV in r²SCAN, whose gaps are usually too narrow, so the electronic permittivity and the figures that follow from it may be too large. In our tests r²SCAN's ε∞ was 7% above measurement in GaAs, but 29% in Cu₂O, whose band edge has d states.", "Of the 2.48 that the ions add to the mean permittivity, 0.37 comes from the vibration at 260 cm⁻¹ (kinetic energy 79% Mg and 19% Se), 0.25 from that at 143 cm⁻¹ (62% Se and 32% Ag) and 0.24 from that at 405 cm⁻¹ (80% Si and 12% Se). The lowest vibration that adds 0.1 or more is at 131 cm⁻¹ (54% Se, 20% Ag and 12% Mg), and adds 0.23. The polar vibrations' mean frequency, weighted by what each adds and taken over inverse squares, is 173 cm⁻¹. That leaves out those under 60 cm⁻¹, which together add only 0.06.", "The lowest optical vibration's kinetic energy is 52% Ag and 38% Se, and the highest one's 62% Si and 36% S."], "on_the_method": {"known_error": "In our tests against measurements, in r²SCAN, electronic permittivities over 5, in transition metals' compounds, were typically 16% too high (12 crystals), and static ones under 20 in those compounds were 13% off (10, mostly measured at room temperature)."}}, "run_times": {"this_property": ["r²SCAN DFPT Γ-point phonons, permittivity and Born charges with their ground state (8 atoms, 128 k-points, further k-points of its own for the field's response): 88 s on 16 vCPUs (AMD EPYC)."]}}